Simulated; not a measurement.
{"material": "amorphous Zn₅₇Mg₁₇Ga₁₆In₁₀ oxide", "family": "amorphous oxide semiconductors", "design": {"base": "Zn", "second": "Mg", "second_percent": 17, "third": "Ga", "third_percent": 16, "fourth": "In", "fourth_percent": 10}, "nominal_atomic_percent": {"Ga": 7.51, "In": 4.69, "Mg": 7.98, "O": 53.05, "Zn": 26.76}, "method": "One cell of this glass, which learned potentials quenched from the melt and DFT then relaxed. One cell's values scatter about the glass's. Springs kept the hot anions from pairing. So fast a quench leaves more disorder than a real glass has, and the composition may really crystallise or unmix. VASP then calculated the cells in r²SCAN+rVV10 at one k-point, without spin. A cell counts as relaxed if no force is over 0.15 eV/Å. A learned potential proposes how the ions follow a strain or a field, and directions in which it slides are pinned. That can leave one cell's modulus a fifth too high. The moduli are Voigt's averages, an upper bound. Neighbours are counted within 1.32 times the cation's usual distance to its three nearest anions, and their means are over the cations. The mean bond length averages each kind of bond's median. The formation energy is from the elements' crystals and molecules, whose runs had their own cutoff and k-meshes, with no correction. The electrons' responses are plain r²SCAN's. ε∞ is from our DFT code, by perturbation theory on a 3×3×3 mesh, with the cells as VASP had relaxed them. The ions' part of κ is VASP's, with Born charges from a finite field at one k-point. The spectrum is VASP's, of independent electrons on a 3×3×3 mesh, with the empty bands raised by HSE06's shift. Tauc's line is fitted where α is 30,000 to 200,000 per cm, and no gap is given where it ends well below the cells' lowest transitions. The index is at 633 nm, from our DFT code's ε∞, with that spectrum's dispersion.", "check_against_measurements": {"summary": "Against measurements on dense films and bulk glasses of oxides and oxynitrides, this method's mean error, and its root-mean-square error in a change, were: density 1% low and 5% (45 cases); Young's modulus 18% low and 21% (29 cases); index 1% high and 3% (34 cases); dielectric constant κ 3% low and 37% (76 cases); Tauc gap 13% low and 23% (31 cases, and 1 with no value). Over amorphous materials of all sorts, they were 1% high and 2% for 50 bond lengths, and 1% high and 13% for 53 coordination numbers. No formation energy or thermal conductivity was compared. Those cases had ε∞ from VASP's finite field at one k-point, so the index and κ with our DFT code's ε∞ haven't been compared with measurements.", "properties": {"density": {"bar": "met", "least_change_taken_as_resolved": "12%"}, "Young's modulus": {"bar": "missed, with an error in a change of 21% (23% among films), against a bar of 11% and 64% for predicting no change", "least_change_taken_as_resolved": "26%"}, "refractive index": {"bar": "missed, with an error in a change of 4.1% among films, against a bar of 3.5% and 19% for predicting no change", "least_change_taken_as_resolved": "7%"}, "dielectric constant κ": {"bar": "missed, with an error in a change of 37% (45% among films), against a bar of 15% and 90% for predicting no change", "least_change_taken_as_resolved": "57%"}, "mean bond length": {"bar": "missed, with an error in a change of 2.7% among films, against a bar of 2% and 22% for predicting no change", "least_change_taken_as_resolved": "4%"}, "mean coordination number": {"bar": "missed, with an error in a change of 13% (15% among films), against a bar of 10% and 69% for predicting no change", "least_change_taken_as_resolved": "17%"}}}, "atoms_in_the_cell": {"Ga": 8, "In": 4, "Mg": 8, "O": 52, "Zn": 26}, "density_g_per_cm3": 5.235, "youngs_modulus_gpa": 111.635, "mean_coordination": 4.478, "mean_bond_length_angstrom": 2.001, "formation_energy_ev_per_atom": -1.873, "static_dielectric_constant": 11.919, "refractive_index": 2.002, "bulk_modulus_gpa": 108.248, "shear_modulus_gpa": 42.027, "electronic_dielectric_constant": 3.837, "hse06_gap_between_levels_at_gamma_ev": 2.926, "failures": [], "structure_from_the_learned_potential": {"cubic_cell_side_angstrom": 10.658, "positions_angstrom": {"Ga": [[5.386, 6.905, 2.197], [6.128, 3.713, 2.616], [1.751, 8.802, 7.845], [8.655, 3.558, 0.929], [8.999, 3.401, 6.117], [0.389, 3.448, 8.515], [0.546, 5.44, 0.426], [8.336, 0.181, 5.185]], "In": [[3.683, 0.165, 5.546], [9.269, 9.134, 7.372], [5.654, 10.631, 2.845], [3.117, 3.563, 0.304]], "Mg": [[8.442, 5.298, 8.935], [7.305, 9.748, 10.335], [8.918, 1.071, 2.091], [5.83, 4.59, 10.006], [0.838, 1.341, 6.094], [3.074, 8.668, 2.9], [6.127, 8.767, 5.13], [3.29, 7.072, 10.491]], "O": [[8.863, 10.071, 0.995], [5.119, 6.516, 0.414], [10.085, 10.575, 5.73], [7.729, 9.322, 6.03], [0.116, 1.755, 2.629], [3.815, 6.775, 3.236], [2.415, 3.311, 2.31], [5.183, 3.535, 1.031], [3.128, 8.724, 0.919], [5.845, 0.072, 0.798], [4.284, 8.593, 5.939], [8.773, 7.057, 7.757], [1.151, 8.706, 3.284], [6.073, 8.508, 2.907], [8.448, 10.609, 8.84], [6.224, 6.816, 5.287], [7.734, 4.844, 0.067], [10.64, 3.164, 5.331], [0.29, 7.366, 1.0], [3.299, 5.094, 5.871], [3.972, 4.289, 9.124], [0.951, 1.802, 8.006], [5.706, 0.138, 4.907], [2.41, 1.867, 4.97], [1.072, 0.258, 0.187], [0.61, 7.904, 6.572], [1.006, 3.566, 10.277], [3.505, 10.583, 3.253], [7.962, 1.869, 5.93], [8.819, 7.184, 3.037], [0.119, 8.991, 8.942], [7.899, 7.77, 0.069], [8.202, 4.944, 5.673], [2.37, 5.592, 0.758], [1.113, 4.843, 7.494], [1.916, 10.165, 6.391], [6.422, 2.643, 9.248], [10.267, 5.833, 9.548], [5.303, 3.102, 4.1], [9.994, 4.651, 1.671], [0.96, 5.441, 3.789], [9.234, 2.051, 0.069], [3.705, 1.638, 10.061], [7.693, 2.748, 2.287], [2.928, 7.274, 8.485], [6.505, 5.723, 8.516], [5.661, 9.025, 9.287], [6.61, 5.534, 2.648], [9.19, 3.514, 8.052], [4.533, 1.971, 6.63], [7.913, 0.01, 3.402], [3.05, 9.868, 8.749]], "Zn": [[7.718, 6.076, 4.22], [7.181, 6.282, 6.825], [9.751, 7.722, 10.106], [1.274, 4.762, 5.562], [5.638, 1.833, 0.155], [3.716, 3.28, 5.274], [2.206, 1.497, 3.074], [0.531, 2.046, 0.76], [2.62, 5.268, 2.738], [0.767, 9.23, 5.065], [2.109, 0.837, 9.174], [0.211, 3.606, 3.266], [1.184, 9.155, 1.064], [6.328, 7.255, 9.656], [8.18, 6.27, 1.363], [8.166, 1.9, 8.88], [9.975, 10.58, 10.07], [8.221, 8.917, 2.415], [4.281, 6.649, 5.241], [0.119, 7.054, 3.008], [4.597, 2.527, 8.407], [10.63, 6.422, 7.609], [3.062, 5.417, 7.854], [4.463, 8.659, 7.849], [6.128, 2.033, 5.503], [4.188, 9.93, 10.434]]}}, "structure_relaxed_by_dft": {"cubic_cell_side_angstrom": 10.589, "positions_angstrom": {"Ga": [[5.362, 6.866, 2.169], [6.092, 3.688, 2.612], [1.751, 8.738, 7.776], [8.593, 3.518, 0.899], [8.941, 3.386, 6.086], [0.37, 3.422, 8.48], [0.545, 5.408, 0.43], [8.245, 0.174, 5.152]], "In": [[3.658, 0.163, 5.524], [9.219, 9.065, 7.302], [5.639, 0.025, 2.839], [3.099, 3.53, 0.322]], "Mg": [[8.359, 5.252, 8.859], [7.279, 9.686, 10.259], [8.874, 1.047, 2.058], [5.769, 4.584, 9.953], [0.814, 1.324, 6.047], [3.082, 8.626, 2.869], [6.074, 8.7, 5.063], [3.266, 7.041, 10.418]], "O": [[8.853, 9.993, 0.967], [5.077, 6.455, 0.392], [10.002, 10.507, 5.687], [7.678, 9.205, 5.964], [0.117, 1.7, 2.629], [3.789, 6.739, 3.212], [2.389, 3.281, 2.312], [5.147, 3.516, 1.029], [3.115, 8.68, 0.902], [5.853, 0.076, 0.799], [4.239, 8.546, 5.887], [8.687, 7.026, 7.749], [1.156, 8.683, 3.224], [6.03, 8.474, 2.881], [8.391, 10.524, 8.745], [6.157, 6.76, 5.232], [7.671, 4.819, 0.058], [10.57, 3.123, 5.287], [0.277, 7.314, 0.99], [3.269, 5.056, 5.828], [3.932, 4.253, 9.081], [0.901, 1.762, 7.963], [5.692, 0.136, 4.905], [2.375, 1.844, 4.941], [1.09, 0.257, 0.183], [0.588, 7.833, 6.492], [1.008, 3.536, 10.232], [3.506, 10.53, 3.228], [7.904, 1.844, 5.972], [8.777, 7.153, 3.045], [0.134, 8.93, 8.877], [7.838, 7.72, 0.105], [8.179, 4.951, 5.666], [2.37, 5.561, 0.76], [1.107, 4.8, 7.454], [1.881, 10.099, 6.34], [6.389, 2.65, 9.171], [10.183, 5.771, 9.481], [5.267, 3.054, 4.088], [9.916, 4.613, 1.676], [0.954, 5.409, 3.773], [9.179, 2.009, 0.044], [3.693, 1.603, 10.035], [7.646, 2.703, 2.275], [2.909, 7.232, 8.422], [6.426, 5.681, 8.449], [5.655, 8.996, 9.221], [6.586, 5.501, 2.631], [9.113, 3.502, 8.011], [4.47, 1.944, 6.604], [7.856, 0.017, 3.362], [3.067, 9.822, 8.656]], "Zn": [[7.682, 6.047, 4.205], [7.102, 6.286, 6.783], [9.674, 7.674, 10.027], [1.252, 4.731, 5.532], [5.659, 1.829, 0.156], [3.666, 3.256, 5.226], [2.171, 1.447, 3.052], [0.536, 2.023, 0.768], [2.616, 5.234, 2.736], [0.747, 9.174, 5.002], [2.107, 0.831, 9.102], [0.21, 3.566, 3.253], [1.154, 9.111, 1.09], [6.292, 7.218, 9.587], [8.167, 6.212, 1.376], [8.092, 1.865, 8.738], [9.932, 10.538, 9.963], [8.171, 8.854, 2.376], [4.222, 6.608, 5.204], [0.133, 7.013, 2.998], [4.561, 2.504, 8.368], [10.546, 6.373, 7.56], [3.045, 5.379, 7.805], [4.467, 8.625, 7.787], [6.082, 2.03, 5.527], [4.162, 9.916, 10.372]]}}, "run_times": ["r²SCAN response to a field in our DFT code, 4 runs (98 to 100 atoms): 25 to 36 s each on one H100."]}